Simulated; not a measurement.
{"formula": "Ra2ZrSnO6", "space_group": "Fm-3m", "property": "relaxed structure and formation energy", "method": {"name": "r²SCAN", "program": "dft", "known_error": "On oxides and halides in our tests, it missed measured formation enthalpies by 0.07 eV per atom and volumes by 1% on average."}, "notes": ["A learned potential took the relaxation's first steps, and DFT finished it. No distortion of lower symmetry was looked for, except any that an order of spins or orbitals brings, so the crystal may be unstable against one.", "The values with spin–orbit coupling rest on a further run, with no atom moved. All the others leave it out.", "The hull is built from a list of measured and predicted phases of these elements, in the same method. Most of those were relaxed by a learned potential and then loosely by DFT, which in a few left the potential's cell as it was.", "In our tests the cohesive energies of 22 transition metals missed by 0.4 eV per atom on average, and a compound carries its elements' errors in proportion.", "Our list of phases has no other structure of this formula, so none was compared.", "Nearly all the compounds of Ra from which the hull is built are copies of like elements' compounds, so a missing competing phase is likelier than usual.", "Radium has no stable isotope, so this crystal is radioactive.", "The gap in r²SCAN is typically 20 to 30% too narrow, by our tests."], "structure": {"cell": {"a": 8.42}, "sites": [["Ra", "8c", 0.25, 0.25, 0.25], ["Zr", "4a", 0, 0, 0], ["Sn", "4b", 0.5, 0.5, 0.5], ["O", "24e", 0.2512, 0, 0]], "relaxed_in": "r²SCAN", "before_relaxation": {"source": "a guess, made by putting other elements into another crystal's structure, with its cell estimated from like compounds, by learned potentials and a fit to DFT's volumes", "space_group": "Fm-3m", "cell": {"a": 8.491}, "sites": [["Ra", "8c", 0.25, 0.25, 0.25], ["Zr", "4a", 0, 0, 0], ["Sn", "4b", 0.5, 0.5, 0.5], ["O", "24e", 0.2491, 0, 0]]}}, "values": {"formation_energy_eV_per_atom": -2.968, "energy_above_hull_meV_per_atom": 0, "cohesive_energy_eV_per_atom": 5.86, "band_gap_eV": 4.43, "gap_is_direct": false, "least_direct_gap_eV": 4.45, "density_g_per_cm3": 8.44, "volume_Å3_per_atom": 14.92, "magnetic_order": "none", "formation_energy_with_spin_orbit_eV_per_atom": -2.964, "band_gap_with_spin_orbit_eV": 4.43, "least_direct_gap_with_spin_orbit_eV": 4.46, "dimensions_of_bonding": 3, "is_polar": false, "nearest_neighbours_Å": {"Sn–O": 2.1, "Zr–O": 2.11, "Ra–O": 2.98}, "neighbours": {"Ra": "12 O at 2.98 Å [RaO₁₂ cuboctahedron]", "Zr": "6 O at 2.11 Å [ZrO₆ octahedron]", "Sn": "6 O at 2.10 Å [SnO₆ octahedron]", "O": "1 Sn at 2.10 Å, 1 Zr at 2.11 Å (Sn–O–Zr 180°) and 4 Ra at 2.98 Å"}, "shortest_distances_of_other_pairs_Å": {"Ra–Zr": 3.65, "Ra–Sn": 3.65}, "lowest_mixture_of_other_formulas": [{"formula": "Ra3ZrSn2O9", "space_group": "P-3m1", "share_of_atoms": 0.75, "formation_energy_eV_per_atom": -2.769, "structure_is_by_analogy": true}, {"formula": "RaZrO3", "space_group": "Pm-3m", "share_of_atoms": 0.25, "formation_energy_eV_per_atom": -3.519, "structure_is_by_analogy": true}], "energy_above_that_mixture_meV_per_atom": -11}, "notes_on_the_results": {"notes": ["Through its 12 O, Ra shares faces with 6 Ra, 4 Zr and 4 Sn, and corners with 12 Ra. Through its 6 O, Zr shares faces with 8 Ra, and corners with 6 Sn. Through its 6 O, Sn shares faces with 8 Ra, and corners with 6 Zr.", "The formation energy is relative to bcc Ra, ω-Zr (lower in r²SCAN than its usual form), grey Sn and O₂ molecules.", "The relaxed crystal is itself among the listed phases, one built by analogy with a form of Ba₂ZrSnO₆.", "No moments survive from a start with parallel spins.", "The band gap is indirect, from Γ to X. The least direct gap lies at X."]}, "run_times": {"relaxation_and_ground_state": ["The learned potential PET-MAD, first guess at the structure, which DFT may not use (10 atoms): 14 s on 4 vCPUs (Intel Xeon).", "r²SCAN single point, 3 runs (10 atoms): from 2 s (4×4×4 k-mesh) to 14 s (4×4×4 k-mesh, spin-polarised) on 4 vCPUs, summing to 24 s.", "r²SCAN relaxation (10 atoms, 4×4×4 k-mesh, 5 steps): 11 s on 4 vCPUs (AMD EPYC).", "r²SCAN single point with band energies, 2 runs (10 atoms, 4×4×4 k-mesh): 5 s (bands at 33 k-points) and 7 s (bands at 12 k-points) on 4 vCPUs.", "r²SCAN+SOC single point with band energies (10 atoms, 4×4×4 k-mesh, bands at 8 k-points): 16 s on 4 vCPUs (AMD EPYC).", "Together these used 5.1 vCPU-minutes."]}}